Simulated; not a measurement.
{"formula": "Rb2Y2HfSe6", "space_group": "C2/m", "property": "relaxed structure and formation energy", "method": {"name": "r²SCAN+rVV10", "program": "dft"}, "notes": ["A learned potential took the relaxation's first steps, and DFT finished it. No distortion of lower symmetry was looked for, except any that an order of spins or orbitals brings, so the crystal may be unstable against one.", "The values with spin–orbit coupling rest on a further run, with no atom moved. All the others leave it out.", "The hull is built from a list of measured and predicted phases of these elements, in the same method. Most of those were relaxed by a learned potential and then loosely by DFT, which in a few left the potential's cell as it was.", "In our tests the cohesive energies of 22 transition metals missed by 0.4 eV per atom on average, and a compound carries its elements' errors in proportion.", "A label such as Se1 counts that element's sites, in the structure's order.", "The formation energy is relative to bcc Rb, hcp Y (ferromagnetic in r²SCAN+rVV10, unlike the real metal; the moments lower that metal by about 40 meV per Y atom), hcp Hf and trigonal Se.", "Our list of phases has no other structure of this formula, so none was compared.", "The gap in r²SCAN+rVV10 is typically 20 to 30% too narrow, by our tests.", "With spin–orbit coupling a gap in r²SCAN+rVV10 is usually too narrow, so it needn't be nearer the real one than the gap without."], "values": {"formation_energy_eV_per_atom": -1.904, "energy_above_hull_meV_per_atom": 3, "cohesive_energy_eV_per_atom": 4.93, "band_gap_eV": 1.93, "gap_is_direct": false, "least_direct_gap_eV": 2.4, "density_g_per_cm3": 4.86, "volume_Å3_per_atom": 31.08, "magnetic_order": "none", "formation_energy_with_spin_orbit_eV_per_atom": -1.902, "band_gap_with_spin_orbit_eV": 1.78, "least_direct_gap_with_spin_orbit_eV": 2.38, "dimensions_of_bonding": 3, "is_polar": false, "nearest_neighbours_Å": {"Hf–Se": 2.7, "Y–Se": 2.85, "Rb–Se": 3.39}, "neighbours": {"Rb": "6 Se (2 at 3.39, 2 at 3.40 and 2 at 3.44 Å)", "Y": "6 Se (2 at 2.85 and 4 at 2.86 Å) [YSe₆ octahedron, angles 83 to 94°]", "Hf": "6 Se at 2.70 Å [HfSe₆ octahedron]", "Se1": "1 Hf at 2.70 Å, 2 Y at 2.85 Å and 2 Rb at 3.39 Å", "Se2": "1 Hf at 2.70 Å, 2 Y at 2.86 Å and 2 Rb at 3.40 and 3.44 Å"}, "shortest_distances_of_other_pairs_Å": {"Rb–Rb": 3.99}, "lowest_mixture_of_other_formulas": [{"formula": "RbYSe2", "space_group": "R-3m", "share_of_atoms": 0.727, "formation_energy_eV_per_atom": -2.043, "structure_is_by_analogy": true}, {"formula": "HfSe2", "space_group": "P-3m1", "share_of_atoms": 0.273, "formation_energy_eV_per_atom": -1.545, "structure_is_from": "the Materials Project"}], "energy_above_that_mixture_meV_per_atom": 3}, "structure": {"cell": {"a": 7.023, "b": 12.097, "c": 8.408, "beta": 106.8}, "sites": [["Rb", "4g", 0, 0.1716, 0], ["Y", "4h", 0, 0.3331, 0.5], ["Hf", "2c", 0, 0, 0.5], ["Se", "4i", 0.2492, 0, 0.3086], ["Se", "8j", 0.2256, 0.1571, 0.6928]], "relaxed_in": "r²SCAN+rVV10", "before_relaxation": {"source": "a calculated one from the Alexandria database", "space_group": "C2/m", "cell": {"a": 7.089, "b": 12.187, "c": 8.547, "beta": 106.64}, "sites": [["Rb", "4g", 0, 0.1709, 0], ["Y", "4h", 0, 0.3329, 0.5], ["Hf", "2c", 0, 0, 0.5], ["Se", "4i", 0.2492, 0, 0.311], ["Se", "8j", 0.2244, 0.1571, 0.6906]]}}, "notes_on_the_results": {"notes": ["Through its 6 Se, Y shares edges with 3 Y and 3 Hf. Through its 6 Se, Hf shares edges with 6 Y. That count leaves out Rb.", "The relaxed crystal is itself among the listed phases, one from Alexandria.", "No moments survive from a start with parallel spins.", "The band gap is indirect, from Γ to the zone-boundary point k = (0, 1, 0). The least direct gap lies at the zone-boundary point k = (0, 1, 0). Here k is in the reciprocal axes of the conventional cell."], "on_the_method": {"known_error": "On compounds with a large volume per atom in our tests, it missed measured formation enthalpies by 0.06 eV per atom and volumes by 1.7% on average. Its competing phases and elements may have used any of our builds. Put on one zero, their energies agreed within 0.13 meV per atom in nine of ten, but about one magnetic run in fifty ended in another state."}}, "run_times": {"relaxation_and_ground_state": ["The learned potential PET-MAD, first guess at the structure, which DFT may not use (11 atoms): 11 s on 4 vCPUs (Intel Xeon).", "r²SCAN+rVV10 single point, 2 runs (11 atoms): 18 s (3×3×3 k-mesh) and 41 s (24 k-points, spin-polarised) on 4 vCPUs (Intel Xeon).", "r²SCAN+rVV10 single point (11 atoms, 108 k-points): 9 s on 16 vCPUs (Intel Xeon).", "r²SCAN+rVV10 relaxation (11 atoms, 24 k-points, 5 steps): 7 s on 16 vCPUs (AMD EPYC).", "r²SCAN+rVV10 single point with band energies (11 atoms, 30 k-points, bands at 77 k-points): 8 s on 16 vCPUs (AMD EPYC).", "r²SCAN+rVV10 single point with band energies (11 atoms, 30 k-points, bands at 10 k-points): 29 s on 4 vCPUs (Intel Xeon).", "r²SCAN+rVV10+SOC single point with band energies, 2 runs (11 atoms, 3×3×3 k-mesh): 10 s (bands at 11 k-points) and 11 s (with a search for the band edges over many further k-points) on 16 vCPUs (AMD EPYC).", "Together these used 19 vCPU-minutes."]}}